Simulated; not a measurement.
{"material": "amorphous Ge₂Y₂O₇ on Si", "family": "amorphous insulators on silicon, germanium and other cubic channels", "design": {"channel": "Si", "host": "Ge", "guest": "Y", "share": 0.5, "nitrogen": 0}, "what": "one periodic stack of amorphous Ge₂Y₂O₇ and Si(001), with two interfaces", "formula": "Y22Ge22O93Si88", "method": "A stack is periodic, with two abrupt interfaces on Si(001), and has no native oxide, interlayer, hydrogen or fixed charge. The insulator has just enough extra anions to take the electrons of the faces' cut bonds. The insulator was melted and quenched between the faces by the learned potential PET-MAD, with every mass set to 25 u, under restraints that keep the channel whole, its back bonds free of anions, the anions apart and the film unpolarised. Then r²SCAN relaxed it for up to about eight steps at one k-point, with the channel's inner planes held, and lined up the two sides by the potentials at their atoms. The insulator's edges are medians over 6 cells of the glass alone, which PET-MAD quenched and r²SCAN relaxed. They are from PBE0 with 1/ε∞ of exact exchange, in one snapshot of PET-MAD's zero-point and 300 K vibrations. The channel's edges are HSE06's at r²SCAN's lattice, with the valence edge raised as spin–orbit coupling raises r²SCAN's. The code is our DFT code, but for the channel's lattice and spin–orbit shift and the glass's ε∞, which are VASP's.", "check_against_measurements": {"summary": "This method failed its check, against internal photoemission from one group on 12 channels and photoemission from seven groups on silicon. Between channels, a change in the insulator's conduction edge over the channel's valence edge was 0.68 eV off (root mean square), where 0.5 was allowed and predicting no change gives 0.70. A change of insulator was 0.69 eV off for electrons, against 0.64, and 0.87 for holes, against 0.92. Without silica, both were about twice as far off as predicting no change. Against internal photoemission, the conduction edges of insulators other than silica lay 0.5 eV too low on silicon, on average, and 0.5 eV too high on germanium. Barriers for holes were 0.7 eV too high on average, and Al₂O₃'s and HfO₂'s on silicon 0.9 to 2.3 eV too high. Nine of the alloy channels weren't compared, SiGe among them. The channel's gap, which the barrier for electrons subtracts, is unchecked, as are the density, the permittivity and the bonds.", "properties": {}}, "caveats": ["The potential feels no long-range field, and it sets where the ions near the interface end up, and so the interface's dipole. Melting eight pairs again in r²SCAN moved their mean barriers by up to 0.7 eV, and the standard errors leave that out.", "A stack has a gap if r²SCAN gives it over 0.3 eV at its one k-point. The others are averaged in, and the mean is unsound if they are the majority.", "By our own rule, a cell is partly crystallised if its cations' strongest Bragg peak is over half a perfect crystal's. Glassy ones have 0.15 to 0.4 of it, and some lie between.", "The hybrid's gaps of these glasses can miss those of real films by about 2 eV either way. Silica's is 9.9 eV against a measured 8.9 (Afanas'ev and Stesmans, 2000)."], "against_photoemission": "This very pair wasn't compared. In the check's Y₂O₃ on Si, the insulator's conduction edge over the channel's valence edge is 0.13 eV below the median of 2 series of measurements (whose values span 0.4 eV), and the barrier for holes is 0.14 eV below the median of 2 series of measurements (whose values span 0.8 eV). This design may miss by another amount.", "this_stack": {"electron_barrier_ev": 0.994, "hole_barrier_ev": 3.921, "r2scan_gap_at_one_k_point_ev": 0.545}, "mean_of_all_stacks": {"electron_barrier_ev": null, "hole_barrier_ev": null, "percent_with_a_gap": 40.0}, "partly_crystallised": false, "strongest_bragg_peak_of_the_cations": 0.26, "mean_atom_of_the_channel_faces": {"bonds_to_insulator_anions": 2.125, "bonds_to_insulator_cations": 0.0, "bonds_along_the_face": 0.0, "share_with_under_four_bonds": 0.0}, "largest_force_left_ev_angstrom": 1.186, "quench_ps": 13.8, "structure_from_learned_potential": {"lattice_angstrom": [[10.88, 0.0, 0.0], [0.0, 10.88, 0.0], [0.0, 0.0, 32.618]], "sites_fractional": [["Si", 0.0438, 0.0035, 0.4221], ["Si", 0.2359, 0.2282, 0.4146], ["Si", 0.9744, 0.4676, 0.4169], ["Si", 0.2594, 0.7445, 0.4118], ["Si", 0.5251, 0.0296, 0.4221], ["Si", 0.743, 0.2427, 0.4269], ["Si", 0.5344, 0.5254, 0.4202], ["Si", 0.7416, 0.7334, 0.4168], ["Si", 0.1239, 0.3706, 0.3751], ["Si", 0.3813, 0.1219, 0.3752], ["Si", 0.1277, 0.8677, 0.3724], ["Si", 0.3899, 0.6211, 0.374], ["Si", 0.632, 0.371, 0.3791], ["Si", 0.8807, 0.1191, 0.3838], ["Si", 0.6249, 0.877, 0.3787], ["Si", 0.8773, 0.6202, 0.375], ["Si", 0.9954, 0.2442, 0.3355], ["Si", 0.2526, 0.9995, 0.3334], ["Si", 0.9976, 0.7474, 0.3329], ["Si", 0.2522, 0.4993, 0.3348], ["Si", 0.5025, 0.2535, 0.3349], ["Si", 0.7544, 0.0012, 0.3371], ["Si", 0.5051, 0.7545, 0.3336], ["Si", 0.749, 0.4969, 0.3342], ["Si", 0.125, 0.125, 0.2918], ["Si", 0.375, 0.375, 0.2918], ["Si", 0.125, 0.625, 0.2918], ["Si", 0.375, 0.875, 0.2918], ["Si", 0.625, 0.125, 0.2918], ["Si", 0.875, 0.375, 0.2918], ["Si", 0.625, 0.625, 0.2918], ["Si", 0.875, 0.875, 0.2918], ["Si", 0.0, 0.0, 0.2502], ["Si", 0.25, 0.25, 0.2502], ["Si", 0.0, 0.5, 0.2502], ["Si", 0.25, 0.75, 0.2502], ["Si", 0.5, 0.0, 0.2502], ["Si", 0.75, 0.25, 0.2502], ["Si", 0.5, 0.5, 0.2502], ["Si", 0.75, 0.75, 0.2502], ["Si", 0.125, 0.375, 0.2085], ["Si", 0.375, 0.125, 0.2085], ["Si", 0.125, 0.875, 0.2085], ["Si", 0.375, 0.625, 0.2085], ["Si", 0.625, 0.375, 0.2085], ["Si", 0.875, 0.125, 0.2085], ["Si", 0.625, 0.875, 0.2085], ["Si", 0.875, 0.625, 0.2085], ["Si", 0.0, 0.25, 0.1668], ["Si", 0.25, 0.0, 0.1668], ["Si", 0.0, 0.75, 0.1668], ["Si", 0.25, 0.5, 0.1668], ["Si", 0.5, 0.25, 0.1668], ["Si", 0.75, 0.0, 0.1668], ["Si", 0.5, 0.75, 0.1668], ["Si", 0.75, 0.5, 0.1668], ["Si", 0.125, 0.125, 0.1251], ["Si", 0.375, 0.375, 0.1251], ["Si", 0.125, 0.625, 0.1251], ["Si", 0.375, 0.875, 0.1251], ["Si", 0.625, 0.125, 0.1251], ["Si", 0.875, 0.375, 0.1251], ["Si", 0.625, 0.625, 0.1251], ["Si", 0.875, 0.875, 0.1251], ["Si", 0.0042, 0.9957, 0.0838], ["Si", 0.2481, 0.2525, 0.0809], ["Si", 0.9983, 0.4997, 0.0814], ["Si", 0.2523, 0.7466, 0.082], ["Si", 0.4991, 0.0019, 0.0818], ["Si", 0.7496, 0.2503, 0.0817], ["Si", 0.5006, 0.4979, 0.0828], ["Si", 0.7521, 0.7507, 0.0839], ["Si", 0.1083, 0.3661, 0.0365], ["Si", 0.3733, 0.1262, 0.0386], ["Si", 0.1361, 0.8784, 0.0402], ["Si", 0.3761, 0.6207, 0.0396], ["Si", 0.6223, 0.3738, 0.0388], ["Si", 0.8709, 0.1123, 0.0429], ["Si", 0.6276, 0.8731, 0.0421], ["Si", 0.8769, 0.6317, 0.0398], ["Si", 0.0131, 0.2031, 0.0005], ["Si", 0.2392, 0.0157, 0.9931], ["Si", 0.9871, 0.7822, 0.0008], ["Si", 0.2962, 0.5, 0.9853], ["Si", 0.4767, 0.2668, 0.9956], ["Si", 0.7669, 0.9755, 0.9992], ["Si", 0.5187, 0.7367, 0.0011], ["Si", 0.722, 0.5326, 0.0018], ["Y", 0.278, 0.939, 0.4974], ["O", 0.7522, 0.5666, 0.7854], ["Ge", 0.1184, 0.3487, 0.8452], ["O", 0.3798, 0.8049, 0.5318], ["Y", 0.9276, 0.5157, 0.8117], ["O", 0.3176, 0.8443, 0.4413], ["O", 0.635, 0.1299, 0.4219], ["O", 0.4611, 0.3236, 0.5291], ["O", 0.396, 0.1028, 0.8729], ["Y", 0.3795, 0.4829, 0.8473], ["O", 0.576, 0.1737, 0.8012], ["O", 0.2844, 0.9712, 0.9462], ["O", 0.9486, 0.2413, 0.957], ["O", 0.7634, 0.5744, 0.6146], ["O", 0.6806, 0.4834, 0.5282], ["O", 0.3473, 0.6436, 0.6851], ["O", 0.2616, 0.3126, 0.8622], ["O", 0.6948, 0.161, 0.5718], ["O", 0.1127, 0.4069, 0.7946], ["O", 0.4959, 0.905, 0.6893], ["O", 0.4807, 0.0153, 0.4692], ["Ge", 0.0066, 0.8726, 0.9152], ["Y", 0.241, 0.2915, 0.7546], ["Ge", 0.6522, 0.9221, 0.6915], ["O", 0.9295, 0.1236, 0.596], ["Ge", 0.5126, 0.801, 0.5627], ["O", 0.2937, 0.576, 0.9431], ["Y", 0.9314, 0.8081, 0.5064], ["O", 0.1317, 0.7015, 0.7757], ["O", 0.3855, 0.38, 0.9802], ["O", 0.6326, 0.0858, 0.8791], ["O", 0.7144, 0.0233, 0.9551], ["O", 0.7753, 0.2854, 0.646], ["O", 0.4568, 0.6577, 0.8061], ["O", 0.8055, 0.3179, 0.8959], ["O", 0.6161, 0.6291, 0.9845], ["O", 0.8816, 0.8817, 0.9856], ["O", 0.0381, 0.2153, 0.519], ["O", 0.0049, 0.1921, 0.7654], ["O", 0.8553, 0.8392, 0.8981], ["O", 0.7444, 0.8375, 0.657], ["O", 0.4861, 0.4401, 0.6511], ["O", 0.5363, 0.3431, 0.8611], ["O", 0.0562, 0.7485, 0.6907], ["O", 0.4453, 0.8383, 0.8783], ["Y", 0.945, 0.4176, 0.9306], ["Ge", 0.7034, 0.6443, 0.741], ["O", 0.8615, 0.985, 0.5324], ["O", 0.2728, 0.1118, 0.7868], ["Ge", 0.821, 0.7327, 0.8596], ["O", 0.2383, 0.6422, 0.8531], ["O", 0.88, 0.6174, 0.5334], ["Ge", 0.3387, 0.4942, 0.6595], ["O", 0.6834, 0.804, 0.7422], ["Y", 0.3409, 0.8261, 0.6588], ["Y", 0.2025, 0.0625, 0.8643], ["Y", 0.8631, 0.3917, 0.504], ["O", 0.8151, 0.7851, 0.4553], ["Ge", 0.9099, 0.1955, 0.8092], ["O", 0.8691, 0.3694, 0.4311], ["O", 0.1544, 0.4489, 0.9943], ["Y", 0.8897, 0.707, 0.6525], ["O", 0.8055, 0.5772, 0.8718], ["Ge", 0.1433, 0.5897, 0.4845], ["O", 0.0526, 0.7629, 0.9534], ["O", 0.1064, 0.9771, 0.5537], ["O", 0.2855, 0.4209, 0.7067], ["O", 0.1248, 0.7231, 0.5139], ["Ge", 0.5183, 0.4692, 0.518], ["Ge", 0.1473, 0.1601, 0.6463], ["Y", 0.2527, 0.2838, 0.5185], ["Y", 0.6703, 0.4567, 0.6654], ["O", 0.2143, 0.9015, 0.8168], ["O", 0.5655, 0.9561, 0.5638], ["Ge", 0.526, 0.1806, 0.8529], ["O", 0.8295, 0.0699, 0.8261], ["O", 0.3359, 0.1081, 0.5288], ["Y", 0.6284, 0.3616, 0.7759], ["Ge", 0.1088, 0.8112, 0.7351], ["O", 0.2502, 0.5023, 0.6164], ["Ge", 0.7453, 0.6019, 0.5615], ["O", 0.4691, 0.9261, 0.7882], ["O", 0.2217, 0.4939, 0.5181], ["O", 0.7314, 0.2574, 0.4774], ["O", 0.0117, 0.5053, 0.4665], ["O", 0.1909, 0.6276, 0.4351], ["O", 0.0145, 0.9405, 0.7474], ["Ge", 0.7483, 0.1654, 0.6882], ["Y", 0.8227, 0.1213, 0.905], ["O", 0.9643, 0.7212, 0.8308], ["Y", 0.3028, 0.7599, 0.9211], ["O", 0.5179, 0.1928, 0.9553], ["O", 0.5784, 0.5386, 0.7304], ["Ge", 0.5238, 0.7311, 0.8485], ["O", 0.2817, 0.2934, 0.4555], ["O", 0.8287, 0.3335, 0.8037], ["O", 0.6807, 0.7929, 0.8376], ["O", 0.4469, 0.7545, 0.6091], ["O", 0.0156, 0.03, 0.9078], ["O", 0.0443, 0.9382, 0.4668], ["Y", 0.508, 0.0072, 0.929], ["Ge", 0.1426, 0.7525, 0.8304], ["Y", 0.5388, 0.1295, 0.5242], ["O", 0.6874, 0.2917, 0.7172], ["O", 0.6404, 0.6284, 0.4302], ["O", 0.0285, 0.456, 0.8705], ["O", 0.195, 0.7797, 0.6077], ["O", 0.1344, 0.8399, 0.882], ["O", 0.2619, 0.8787, 0.732], ["Ge", 0.8121, 0.245, 0.5946], ["O", 0.0375, 0.2036, 0.8464], ["Ge", 0.0162, 0.0867, 0.7252], ["O", 0.4693, 0.586, 0.5491], ["Y", 0.7478, 0.9639, 0.5941], ["O", 0.9402, 0.8458, 0.6033], ["Ge", 0.9824, 0.0868, 0.5438], ["Y", 0.6599, 0.9773, 0.7915], ["Y", 0.3877, 0.5818, 0.7471], ["O", 0.676, 0.0603, 0.6544], ["O", 0.1548, 0.1499, 0.7043], ["O", 0.1282, 0.1156, 0.9862], ["O", 0.7965, 0.5948, 0.7001], ["Y", 0.2824, 0.6387, 0.5672], ["O", 0.5285, 0.5961, 0.8798], ["O", 0.4666, 0.8113, 0.9615], ["O", 0.4852, 0.4855, 0.4651], ["Y", 0.6613, 0.4547, 0.9019], ["O", 0.7092, 0.0377, 0.7289], ["O", 0.872, 0.3662, 0.5689], ["O", 0.6739, 0.7511, 0.5583], ["Ge", 0.0923, 0.8975, 0.6016], ["O", 0.1536, 0.9934, 0.642], ["O", 0.1469, 0.1127, 0.4287], ["O", 0.9101, 0.1234, 0.6876], ["O", 0.7787, 0.4858, 0.958], ["Ge", 0.3193, 0.9593, 0.7773], ["O", 0.402, 0.4069, 0.7838]]}, "structure_after_r2scan": {"lattice_angstrom": [[10.88, 0.0, 0.0], [0.0, 10.88, 0.0], [0.0, 0.0, 32.618]], "sites_fractional": [["Si", 0.0409, 0.0075, 0.4225], ["Si", 0.2321, 0.2325, 0.4153], ["Si", 0.9709, 0.4713, 0.4168], ["Si", 0.2586, 0.7487, 0.4136], ["Si", 0.5275, 0.0364, 0.4223], ["Si", 0.7425, 0.2505, 0.4275], ["Si", 0.5336, 0.5303, 0.4204], ["Si", 0.7403, 0.7365, 0.4179], ["Si", 0.1224, 0.3745, 0.3752], ["Si", 0.3798, 0.1255, 0.3759], ["Si", 0.1262, 0.8702, 0.3728], ["Si", 0.3879, 0.6243, 0.3742], ["Si", 0.6287, 0.376, 0.378], ["Si", 0.8812, 0.1206, 0.3824], ["Si", 0.6241, 0.8799, 0.3791], ["Si", 0.8761, 0.6246, 0.3753], ["Si", 0.9963, 0.2461, 0.3357], ["Si", 0.253, 0.0007, 0.3342], ["Si", 0.9985, 0.7486, 0.3332], ["Si", 0.2523, 0.5007, 0.3351], ["Si", 0.502, 0.2537, 0.3351], ["Si", 0.7539, 0.0017, 0.3373], ["Si", 0.5056, 0.7557, 0.3343], ["Si", 0.7498, 0.499, 0.3346], ["Si", 0.125, 0.125, 0.2918], ["Si", 0.375, 0.375, 0.2918], ["Si", 0.125, 0.625, 0.2918], ["Si", 0.375, 0.875, 0.2918], ["Si", 0.625, 0.125, 0.2918], ["Si", 0.875, 0.375, 0.2918], ["Si", 0.625, 0.625, 0.2918], ["Si", 0.875, 0.875, 0.2918], ["Si", 0.0, 0.0, 0.2502], ["Si", 0.25, 0.25, 0.2502], ["Si", 0.0, 0.5, 0.2502], ["Si", 0.25, 0.75, 0.2502], ["Si", 0.5, 0.0, 0.2502], ["Si", 0.75, 0.25, 0.2502], ["Si", 0.5, 0.5, 0.2502], ["Si", 0.75, 0.75, 0.2502], ["Si", 0.125, 0.375, 0.2085], ["Si", 0.375, 0.125, 0.2085], ["Si", 0.125, 0.875, 0.2085], ["Si", 0.375, 0.625, 0.2085], ["Si", 0.625, 0.375, 0.2085], ["Si", 0.875, 0.125, 0.2085], ["Si", 0.625, 0.875, 0.2085], ["Si", 0.875, 0.625, 0.2085], ["Si", 0.0, 0.25, 0.1668], ["Si", 0.25, 0.0, 0.1668], ["Si", 0.0, 0.75, 0.1668], ["Si", 0.25, 0.5, 0.1668], ["Si", 0.5, 0.25, 0.1668], ["Si", 0.75, 0.0, 0.1668], ["Si", 0.5, 0.75, 0.1668], ["Si", 0.75, 0.5, 0.1668], ["Si", 0.125, 0.125, 0.1251], ["Si", 0.375, 0.375, 0.1251], ["Si", 0.125, 0.625, 0.1251], ["Si", 0.375, 0.875, 0.1251], ["Si", 0.625, 0.125, 0.1251], ["Si", 0.875, 0.375, 0.1251], ["Si", 0.625, 0.625, 0.1251], ["Si", 0.875, 0.875, 0.1251], ["Si", 0.0015, 0.9972, 0.0838], ["Si", 0.2456, 0.2535, 0.0817], ["Si", 0.9956, 0.5025, 0.0823], ["Si", 0.2496, 0.749, 0.0823], ["Si", 0.4972, 0.0031, 0.0827], ["Si", 0.7475, 0.2525, 0.0819], ["Si", 0.5005, 0.4981, 0.0828], ["Si", 0.7507, 0.7521, 0.0837], ["Si", 0.1028, 0.367, 0.0392], ["Si", 0.37, 0.126, 0.0404], ["Si", 0.132, 0.8801, 0.04], ["Si", 0.3722, 0.6207, 0.0417], ["Si", 0.6215, 0.3752, 0.038], ["Si", 0.8641, 0.1113, 0.0438], ["Si", 0.6217, 0.8739, 0.0431], ["Si", 0.875, 0.6322, 0.0395], ["Si", 0.0062, 0.2062, 0.0025], ["Si", 0.2326, 0.0228, 0.9939], ["Si", 0.9828, 0.7846, 0.9999], ["Si", 0.2917, 0.498, 0.9881], ["Si", 0.4712, 0.2654, 0.9976], ["Si", 0.7594, 0.975, 0.9996], ["Si", 0.5093, 0.74, 0.0024], ["Si", 0.7172, 0.5383, 0.0009], ["Y", 0.2692, 0.946, 0.4982], ["O", 0.7431, 0.561, 0.7813], ["Ge", 0.115, 0.3562, 0.8474], ["O", 0.3814, 0.8185, 0.5303], ["Y", 0.9164, 0.5296, 0.8161], ["O", 0.3157, 0.8514, 0.4419], ["O", 0.6384, 0.1361, 0.4197], ["O", 0.45, 0.33, 0.5288], ["O", 0.3848, 0.1193, 0.8742], ["Y", 0.3751, 0.4957, 0.8482], ["O", 0.569, 0.1854, 0.8031], ["O", 0.2753, 0.9836, 0.9477], ["O", 0.9391, 0.2443, 0.9605], ["O", 0.7515, 0.5879, 0.6132], ["O", 0.6698, 0.4882, 0.5283], ["O", 0.3424, 0.6633, 0.6852], ["O", 0.2575, 0.3384, 0.8674], ["O", 0.6812, 0.1791, 0.5726], ["O", 0.1088, 0.4151, 0.7971], ["O", 0.4996, 0.9193, 0.6856], ["O", 0.4849, 0.0245, 0.4693], ["Ge", 0.994, 0.8684, 0.9114], ["Y", 0.2356, 0.3097, 0.755], ["Ge", 0.6554, 0.9305, 0.6936], ["O", 0.9134, 0.1365, 0.5943], ["Ge", 0.5077, 0.8153, 0.5636], ["O", 0.2871, 0.5736, 0.9471], ["Y", 0.9214, 0.8191, 0.5089], ["O", 0.1828, 0.7135, 0.7695], ["O", 0.3777, 0.377, 0.9844], ["O", 0.6197, 0.1006, 0.8815], ["O", 0.7059, 0.0216, 0.9564], ["O", 0.7727, 0.3011, 0.6467], ["O", 0.4426, 0.6689, 0.8077], ["O", 0.7939, 0.3242, 0.898], ["O", 0.6088, 0.6349, 0.987], ["O", 0.8736, 0.8813, 0.9884], ["O", 0.0215, 0.2304, 0.5164], ["O", 0.9875, 0.1948, 0.7676], ["O", 0.8468, 0.8311, 0.8969], ["O", 0.7479, 0.8532, 0.6563], ["O", 0.4742, 0.4561, 0.6492], ["O", 0.5351, 0.3596, 0.8607], ["O", 0.0539, 0.7543, 0.6896], ["O", 0.4094, 0.8573, 0.8814], ["Y", 0.9341, 0.417, 0.9307], ["Ge", 0.6938, 0.6533, 0.7405], ["O", 0.8479, 0.002, 0.5301], ["O", 0.2669, 0.1298, 0.781], ["Ge", 0.8085, 0.7674, 0.8442], ["O", 0.2489, 0.6564, 0.8585], ["O", 0.8685, 0.6237, 0.5314], ["Ge", 0.3296, 0.5139, 0.6607], ["O", 0.6733, 0.8141, 0.7402], ["Y", 0.3433, 0.843, 0.6593], ["Y", 0.1954, 0.0508, 0.8717], ["Y", 0.8571, 0.4018, 0.5046], ["O", 0.811, 0.7912, 0.4562], ["Ge", 0.9026, 0.2042, 0.8133], ["O", 0.8651, 0.372, 0.4303], ["O", 0.1507, 0.4491, 0.9982], ["Y", 0.8854, 0.7161, 0.6526], ["O", 0.794, 0.5957, 0.8656], ["Ge", 0.1338, 0.5983, 0.4858], ["O", 0.0468, 0.7686, 0.9537], ["O", 0.0931, 0.9959, 0.5523], ["O", 0.2759, 0.4412, 0.7067], ["O", 0.1159, 0.7332, 0.5143], ["Ge", 0.5086, 0.4744, 0.5171], ["Ge", 0.0902, 0.1817, 0.649], ["Y", 0.2431, 0.293, 0.5191], ["Y", 0.6568, 0.4698, 0.6667], ["O", 0.2107, 0.9153, 0.8159], ["O", 0.5603, 0.9691, 0.5664], ["Ge", 0.5162, 0.1965, 0.8543], ["O", 0.8188, 0.0827, 0.8319], ["O", 0.3264, 0.1153, 0.5278], ["Y", 0.6238, 0.3763, 0.7773], ["Ge", 0.1175, 0.8186, 0.7326], ["O", 0.2386, 0.5286, 0.6178], ["Ge", 0.7342, 0.6102, 0.5604], ["O", 0.4587, 0.9409, 0.7846], ["O", 0.2079, 0.502, 0.5199], ["O", 0.7251, 0.2653, 0.4773], ["O", 0.0047, 0.5126, 0.4658], ["O", 0.1899, 0.634, 0.4371], ["O", 0.0158, 0.9432, 0.7462], ["Ge", 0.7491, 0.1784, 0.6898], ["Y", 0.81, 0.1236, 0.9047], ["O", 0.0076, 0.7113, 0.8269], ["Y", 0.2857, 0.7573, 0.9224], ["O", 0.5064, 0.1873, 0.9584], ["O", 0.5656, 0.5541, 0.7284], ["Ge", 0.4955, 0.7533, 0.8504], ["O", 0.2735, 0.2996, 0.4561], ["O", 0.8212, 0.3416, 0.8068], ["O", 0.6314, 0.8315, 0.8424], ["O", 0.4402, 0.7576, 0.6077], ["O", 0.0032, 0.0289, 0.9115], ["O", 0.0378, 0.9445, 0.4671], ["Y", 0.4957, 0.0084, 0.9274], ["Ge", 0.158, 0.7555, 0.8277], ["Y", 0.53, 0.1384, 0.5254], ["O", 0.6809, 0.3041, 0.717], ["O", 0.6408, 0.6296, 0.4311], ["O", 0.0197, 0.4583, 0.8732], ["O", 0.2002, 0.8143, 0.6045], ["O", 0.1343, 0.8508, 0.8833], ["O", 0.2576, 0.9077, 0.7265], ["Ge", 0.7995, 0.2625, 0.5951], ["O", 0.0365, 0.2095, 0.8489], ["Ge", 0.0155, 0.0934, 0.7277], ["O", 0.4533, 0.591, 0.5464], ["Y", 0.7428, 0.9815, 0.5964], ["O", 0.9328, 0.8474, 0.5977], ["Ge", 0.9683, 0.1021, 0.5422], ["Y", 0.6476, 0.9899, 0.7946], ["Y", 0.3715, 0.6016, 0.7493], ["O", 0.6802, 0.0746, 0.655], ["O", 0.1432, 0.169, 0.7046], ["O", 0.1265, 0.1271, 0.9888], ["O", 0.7851, 0.6092, 0.6977], ["Y", 0.2762, 0.6537, 0.5681], ["O", 0.5106, 0.6171, 0.8831], ["O", 0.4532, 0.8144, 0.9643], ["O", 0.4804, 0.4862, 0.4638], ["Y", 0.6639, 0.4859, 0.8968], ["O", 0.7133, 0.0486, 0.7297], ["O", 0.8658, 0.3797, 0.5689], ["O", 0.6617, 0.7579, 0.5541], ["Ge", 0.0796, 0.9154, 0.6007], ["O", 0.1119, 0.0161, 0.642], ["O", 0.1442, 0.116, 0.4288], ["O", 0.9146, 0.1392, 0.6873], ["O", 0.7713, 0.5017, 0.9567], ["Ge", 0.3099, 0.9771, 0.7753], ["O", 0.3956, 0.4225, 0.7839]]}, "definitions": "The barrier for holes is the channel's valence edge less the insulator's, and that for electrons is the insulator's conduction edge less the channel's. By our own rule, the glass's valence edge passes over one filled level for every 20 anions, which in oxides usually puts it 0.2 to 0.7 eV under the highest, and with nitrogen can put it further. Its conduction edge passes over up to as many empty levels that are spread over fewer than ten atoms.", "notes_on_the_results": {"why_null": "Most of this design's stacks have no gap, so charge can cross their interfaces and pin the line-up. The mean barriers are left null, as are those of each stack with no gap."}, "run_times": ["r²SCAN and HSE06 on the channel's crystal in our DFT code (8 atoms): 26 s on 16 vCPUs (Intel Xeon).", "melt, quench and vibrations of the glass with PET-MAD, 6 runs (110 atoms): 1,279 to 2,156 s each on 4 vCPUs (AMD EPYC, Intel Xeon).", "r²SCAN relaxation of the glass in our DFT code, 6 runs (110 atoms): 194 to 451 s each on 16 vCPUs (AMD EPYC, Intel Xeon).", "levels of the glass in our DFT code, once with HSE06 and twice with dielectric-dependent PBE0, 6 runs (110 atoms): 304 to 824 s each on 16 vCPUs (AMD EPYC, Intel Xeon).", "melt and quench of the insulator on the channel with PET-MAD, 10 runs (225 atoms): 1,049 to 1,300 s each on 16 vCPUs (AMD EPYC).", "r²SCAN relaxation of the stack in our DFT code, 10 runs (225 atoms): 110 to 532 s each on 16 vCPUs (AMD EPYC, Intel Xeon)."]}